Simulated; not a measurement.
{"formula": "Na2CaNiF6", "space_group": "P2_1/c", "property": "orbital make-up of the electronic states", "method": {"name": "r²SCAN+U (U = 2.4 eV on Ni), with Löwdin's projections of the states", "program": "our DFT code", "known_error": "In our tests on eleven compounds of Cr to Ni, VASP's U, which acts on other orbitals than our DFT code's, gave the d states 1 to 9 points more of the valence edge, in one made the lowest empty state another band's, and moved the d states' centre up by up to 0.4 eV and the anion's p down by up to 0.6 in the five where those were compared, while another choice of orbitals often changes a share by 10 to 60% of itself."}, "notes": ["Our DFT code projects the states on free atoms' orbitals, made orthogonal by Löwdin's method, and our own script averages over energy, so counts and shares are approximate.", "A shell's centre is the mean energy of the middle 80% of its filled states, over all its element's atoms, and its marks are the means around their 10% and 90% points. Its count includes its share of the bonds, so a formally empty shell has one too.", "What a shell has below the lowest energy that is counted, as in the 2s bands of N, O and F, is left out, so its count can be short.", "Energies are from the valence-band top, and states are counted down to −12 eV. A shell may have gaps between its marks, so its centre is a mean and needn't be a level. Weight in a distant band can pull a mark far out, and the centre too.", "The U lowers the filled states of the shell that it acts on and raises the empty ones, so these figures depend on its size.", "The shares of the highest filled and the lowest empty state are means over any states that are degenerate with them. Those within 0.3 eV can differ, since a flatter band nearby can outweigh that state.", "The rest of the states lies in shells that aren't named, such as most elements' outer s, or in no orbital, as between the atoms. Most metals' empty p shells aren't projected on, so their neighbours' counts and shares take in part of that weight.", "The empty d shell of Ca is projected on for the shares, and not for the counts.", "The d shell of Ca is wide enough to take in part of the neighbours' states, so its weight in the filled states can be too high.", "The remaining notes are on the crystal's structure and ground state.", "In our tests on five chlorides and bromides, the gap in r²SCAN with a U was up to 1.5 eV too narrow. We have tested no fluoride, whose gap may be several eV too narrow.", "r²SCAN+U can choose the wrong magnetic order, or give one to a crystal that really has none."], "caution": "The crystal's structure or ground state is in some doubt; see the notes after the results.", "values": {"filled_shells": {"Ni 3d": {"electrons_per_atom": 8.1, "centre_eV": -1.35, "lower_mark_eV": -4.3, "upper_mark_eV": -0.1}, "F 2p": {"electrons_per_atom": 5.8, "centre_eV": -2.51, "lower_mark_eV": -3.8, "upper_mark_eV": -1.3}}, "shares_within_0.3_eV_of_the_valence_band_top_percent": {"Ni 3d": 72, "F 2p": 27, "the rest": 1}, "shares_within_0.3_eV_of_the_conduction_band_bottom_percent": {"Ni 3d": 88, "F 2p": 8, "Ca 3d": 1, "the rest": 2}, "shares_of_the_highest_filled_state_percent": {"Ni 3d": 77, "F 2p": 23}, "shares_of_the_lowest_empty_state_percent": {"Ni 3d": 88, "F 2p": 7, "Ca 3d": 3, "the rest": 3}, "other_spins_edge_below_the_valence_band_top_eV": 0.14, "other_spins_edge_above_the_conduction_band_bottom_eV": 0.38, "top_and_bottom_have_opposite_spins": false}, "structure": {"cell": {"a": 5.512, "b": 5.77, "c": 9.649, "beta": 124.21}, "sites": [["Na", "4e", 0.2673, 0.061, 0.7482], ["Ca", "2a", 0, 0, 0], ["Ni", "2d", 0.5, 0, 0.5], ["F", "4e", 0.1401, 0.0592, 0.2656], ["F", "4e", 0.2664, 0.6819, 0.0618], ["F", "4e", 0.3963, 0.2082, 0.0713]], "relaxed_in": "r²SCAN+U (U = 2.4 eV on Ni)", "starting_structure": "a calculated one from the Alexandria database"}, "ground_state": {"method": "r²SCAN+U", "program": "our DFT code", "energy_above_hull_meV_per_atom": 42, "magnetic_order": "ferromagnetic", "kind_of_order_is_decided_in_this_method": false}, "notes_on_the_results": {"notes": ["The remaining notes are on the crystal's structure and ground state.", "The magnetic order is undecided, since the lowest states are too close to rank with confidence."]}, "run_times": {"this_property": ["Our DFT code, r²SCAN+U single point with density of states, 2 runs (20 atoms, 100 k-points, 700-point k-mesh for the density of states, spin-polarised): 2.4 to 2.8 min each on 16 vCPUs (Intel Xeon).", "Of these, the runs added for the analysis of the shells (methods run: r²SCAN+U) used 38 vCPU-minutes.", "Of these, the runs added for the analysis of the band edges (methods run: r²SCAN+U) used 44 vCPU-minutes.", "A calculation may also rest on runs that weren't added for it."]}}